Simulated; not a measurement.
{"material": "TiAl(101) on RuO₂(110) (rutile structure)", "family": "metal films on ceramics with which they would react", "design": {"metal": "TiAl(101)", "substrate": "RuO2(110)"}, "interface": "TiAl(101) on RuO₂(110) (rutile structure)", "metal_structure": "L1₀", "model": "A clean film on a clean face, at 0 K. It is strained to a common cell with at least six of its atoms to a layer, and never to a smaller one or a multiple of that, even where the two lattices match, so it usually meets the face at many different sites. The work of adhesion is the work to part them, or twice the metal's surface energy if that is less. The contact angle follows from it by the Young–Dupré equation.", "method": "r²SCAN+rVV10 with PAW at 450 eV, in the DFT code. The learned potential PET-MAD searched for the face's reconstruction and the film's placing, and DFT relaxed the lowest that it found, with the ceramic's lower half held and the film's outer layers rigid. There is no dipole correction. Each material's crystal and surface energy, and an insulator's band edges, were calculated once beforehand, and aren't among this design's timed runs.", "check_against_measurements": {"summary": "This method failed its check. On 45 pairs that would react, changes in the work of adhesion were 1.3 J/m² from those of liquid drops, mostly read at second hand, where 0.45 was allowed and predicting none gives 0.94. Under half of the large changes had the right sign. The drops' works were divided by 0.78, for temperature. A real drop lies on the products of its reaction, while this film lies on the unreacted crystal. The angle was not scored, and the height and any barrier are unchecked.", "properties": {}}, "warnings": ["The film is perfectly ordered, and none of its elements is let gather at a face. Its contact angle is only formal."], "caution": "Some of these results are doubtful; see the notes after them.", "work_of_adhesion_J_per_m2": 4.09, "work_to_part_J_per_m2": 4.38, "work_to_part_before_sides_relax_J_per_m2": 7.62, "work_to_part_by_PET_MAD_J_per_m2": 3.83, "given_back_as_sides_relax_J_per_m2": {"film": 0.99, "ceramic": 2.25}, "contact_angle_degrees": 0, "metal_surface_energy_J_per_m2": 2.05, "ceramic_surface_energy_mean_of_both_faces_J_per_m2": 1.71, "first_layer_above_highest_ceramic_atom_angstrom": 0.85, "first_layer_to_nearest_ceramic_atom": {"Al–O": {"least_angstrom": 1.77, "mean_angstrom": 2.04, "film_atoms": 6, "film_atoms_near_the_least": 5, "near_means_within_angstrom": 0.35}, "Al–Ru": {"least_angstrom": 2.66, "mean_angstrom": 2.99, "film_atoms": 6, "film_atoms_near_the_least": 3, "near_means_within_angstrom": 0.35}, "Ti–O": {"least_angstrom": 1.9, "mean_angstrom": 2.01, "film_atoms": 6, "film_atoms_near_the_least": 5, "near_means_within_angstrom": 0.35}, "Ti–Ru": {"least_angstrom": 2.28, "mean_angstrom": 2.46, "film_atoms": 6, "film_atoms_near_the_least": 5, "near_means_within_angstrom": 0.35}}, "in_the_top_angstrom_of_a_cell_of_the_bare_face": "1 O", "area_angstrom2": 78.4, "film_principal_strains": [0.0132, -0.0679], "angle_as_laid_between_film_shortest_in_plane_bond_and_face_shortest_repeat_degrees": 22.1, "k_mesh": [4, 3, 1], "crystals": ["RuO₂ is indexed in P42/mnm, with a = 4.467 Å, c = 3.104 Å, as DFT relaxed it. It started from the Crystallography Open Database's entry 9007541, which PET-MAD relaxed first.", "TiAl is indexed in P4/mmm, with a = 2.806 Å, c = 4.057 Å, as DFT relaxed it. It started from the Materials Project's entry mp-1953, which PET-MAD relaxed first."], "structure_relaxed_by_PET_MAD": {"cell_angstrom": [[-6.317, 3.104, 0.0], [-6.317, -9.311, 0.0], [0.0, 0.0, 28.058]], "elements": ["O", "O", "O", "O", "Ru", "Ru", "Ru", "Ru", "Ru", "Ru", "Ru", "Ru", "O", "O", "O", "O", "O", "O", "O", "O", "O", "O", "O", "O", "O", "O", "O", "O", "Ru", "Ru", "Ru", "Ru", "Ru", "Ru", "Ru", "Ru", "O", "O", "O", "O", "O", "O", "O", "O", "O", "O", "O", "O", "O", "O", "O", "O", "Ru", "Ru", "Ru", "Ru", "Ru", "Ru", "Ru", "Ru", "O", "O", "O", "O", "O", "O", "O", "O", "O", "O", "O", "O", "Ti", "Ti", "Ti", "Ti", "Ti", "Ti", "Al", "Al", "Al", "Al", "Al", "Al", "Ti", "Ti", "Ti", "Ti", "Ti", "Ti", "Al", "Al", "Al", "Al", "Al", "Al", "Ti", "Ti", "Ti", "Ti", "Ti", "Ti", "Al", "Al", "Al", "Al", "Al", "Al", "Ti", "Ti", "Ti", "Ti", "Ti", "Ti", "Al", "Al", "Al", "Al", "Al", "Al"], "positions_angstrom": [[-9.477, -6.209, 5.5], [-9.477, -3.105, 5.5], [-3.16, -0.001, 5.5], [-3.16, -3.105, 5.5], [-6.318, -6.209, 6.749], [-6.318, -3.105, 6.749], [-0.001, -0.002, 6.749], [-6.318, -0.002, 6.749], [-9.477, -4.657, 6.582], [-3.16, -4.657, 6.582], [-3.16, 1.551, 6.582], [-3.16, -1.553, 6.582], [-11.432, -4.657, 6.62], [-5.114, -4.657, 6.62], [-5.114, 1.55, 6.62], [-5.114, -1.553, 6.62], [-7.522, -4.658, 6.62], [-7.522, -1.554, 6.62], [-7.522, -7.761, 6.62], [-1.205, -1.554, 6.62], [-9.477, -6.208, 7.896], [-9.477, -3.104, 7.896], [-3.159, -0.001, 7.896], [-3.159, -3.104, 7.896], [-6.317, -6.208, 8.608], [-6.317, -3.104, 8.608], [-0.0, -0.0, 8.608], [-6.317, -0.0, 8.608], [-9.476, -6.208, 9.824], [-9.476, -3.104, 9.824], [-3.159, -0.0, 9.824], [-3.159, -3.104, 9.824], [-6.317, -4.656, 9.824], [-6.317, -1.552, 9.824], [-6.317, -7.76, 9.824], [-6.317, 1.552, 9.824], [-8.246, -4.656, 9.824], [-8.246, -1.552, 9.824], [-8.246, -7.76, 9.824], [-1.929, -1.552, 9.824], [-10.705, -4.656, 9.824], [-4.388, -4.656, 9.824], [-4.388, 1.552, 9.824], [-4.388, -1.552, 9.824], [-6.298, -6.225, 11.105], [-6.287, -3.049, 11.1], [0.031, 0.013, 11.042], [-6.278, -0.025, 11.055], [-9.606, -6.153, 11.767], [-9.5, -3.148, 11.756], [-3.256, -0.039, 11.756], [-3.287, -3.079, 11.764], [-6.442, -6.135, 13.154], [-6.412, -3.068, 13.161], [-0.016, 0.104, 13.048], [-6.458, 0.069, 13.171], [-9.491, -4.646, 13.042], [-3.151, -4.686, 12.828], [-3.332, 1.552, 12.833], [-3.28, -1.567, 13.022], [-11.437, -4.569, 13.594], [-5.15, -4.626, 12.963], [-5.206, 1.573, 12.996], [-5.203, -1.445, 13.767], [-7.589, -4.594, 12.871], [-7.596, -1.519, 13.035], [-7.655, -7.703, 12.972], [-1.315, -1.485, 12.801], [-9.832, -6.307, 14.446], [-9.275, -3.09, 14.583], [-2.846, 0.01, 14.363], [-3.517, -3.255, 14.427], [-13.77, -7.238, 14.696], [-17.205, -11.261, 14.738], [-12.458, -9.55, 15.527], [-14.645, -4.379, 14.833], [-15.886, -14.096, 15.617], [-17.824, -8.845, 15.494], [-18.475, -13.99, 15.418], [-15.057, -9.301, 15.837], [-11.136, -7.111, 15.72], [-19.597, -11.383, 15.625], [-14.115, -11.89, 15.577], [-16.167, -6.587, 15.972], [-17.224, -14.896, 17.979], [-13.992, -10.39, 17.948], [-16.197, -5.037, 17.993], [-18.228, -12.418, 17.838], [-19.308, -9.865, 17.893], [-15.08, -7.775, 17.979], [-13.583, -5.43, 17.743], [-16.653, -10.087, 17.88], [-12.492, -7.987, 17.906], [-20.896, -12.165, 17.851], [-15.601, -12.644, 17.958], [-17.708, -7.495, 17.966], [-12.292, -6.432, 20.251], [-15.45, -11.087, 20.251], [-17.556, -5.914, 20.251], [-19.662, -13.156, 20.251], [-20.714, -10.57, 20.251], [-16.503, -8.501, 20.251], [-14.924, -6.173, 20.251], [-18.082, -10.828, 20.251], [-13.871, -8.759, 20.251], [-22.294, -12.898, 20.251], [-17.029, -13.415, 20.251], [-19.135, -8.242, 20.251], [-13.654, -7.101, 22.558], [-16.813, -11.757, 22.558], [-12.602, -9.688, 22.558], [-14.707, -4.515, 22.558], [-15.76, -14.343, 22.558], [-17.866, -9.17, 22.558], [-18.392, -14.085, 22.558], [-15.234, -9.429, 22.558], [-11.022, -7.36, 22.558], [-19.445, -11.498, 22.558], [-14.181, -12.016, 22.558], [-16.287, -6.842, 22.558]]}, "structure_relaxed_by_DFT": {"cell_angstrom": [[-6.317, 3.104, 0.0], [-6.317, -9.311, 0.0], [0.0, 0.0, 28.058]], "elements": ["O", "O", "O", "O", "Ru", "Ru", "Ru", "Ru", "Ru", "Ru", "Ru", "Ru", "O", "O", "O", "O", "O", "O", "O", "O", "O", "O", "O", "O", "O", "O", "O", "O", "Ru", "Ru", "Ru", "Ru", "Ru", "Ru", "Ru", "Ru", "O", "O", "O", "O", "O", "O", "O", "O", "O", "O", "O", "O", "O", "O", "O", "O", "Ru", "Ru", "Ru", "Ru", "Ru", "Ru", "Ru", "Ru", "O", "O", "O", "O", "O", "O", "O", "O", "O", "O", "O", "O", "Ti", "Ti", "Ti", "Ti", "Ti", "Ti", "Al", "Al", "Al", "Al", "Al", "Al", "Ti", "Ti", "Ti", "Ti", "Ti", "Ti", "Al", "Al", "Al", "Al", "Al", "Al", "Ti", "Ti", "Ti", "Ti", "Ti", "Ti", "Al", "Al", "Al", "Al", "Al", "Al", "Ti", "Ti", "Ti", "Ti", "Ti", "Ti", "Al", "Al", "Al", "Al", "Al", "Al"], "positions_angstrom": [[-9.477, -6.209, 5.5], [-9.477, -3.105, 5.5], [-3.16, -0.001, 5.5], [-3.16, -3.105, 5.5], [-6.318, -6.209, 6.749], [-6.318, -3.105, 6.749], [-0.001, -0.002, 6.749], [-6.318, -0.002, 6.749], [-9.477, -4.657, 6.582], [-3.16, -4.657, 6.582], [-3.16, 1.551, 6.582], [-3.16, -1.553, 6.582], [-11.432, -4.657, 6.62], [-5.114, -4.657, 6.62], [-5.114, 1.55, 6.62], [-5.114, -1.553, 6.62], [-7.522, -4.658, 6.62], [-7.522, -1.554, 6.62], [-7.522, -7.761, 6.62], [-1.205, -1.554, 6.62], [-9.477, -6.208, 7.896], [-9.477, -3.104, 7.896], [-3.159, -0.001, 7.896], [-3.159, -3.104, 7.896], [-6.317, -6.208, 8.608], [-6.317, -3.104, 8.608], [-0.0, -0.0, 8.608], [-6.317, -0.0, 8.608], [-9.476, -6.208, 9.824], [-9.476, -3.104, 9.824], [-3.159, 0.0, 9.824], [-3.159, -3.104, 9.824], [-6.317, -4.656, 9.824], [-6.317, -1.552, 9.824], [-6.317, -7.76, 9.824], [-6.317, 1.552, 9.824], [-8.246, -4.656, 9.824], [-8.246, -1.552, 9.824], [-8.246, -7.76, 9.824], [-1.929, -1.552, 9.824], [-10.705, -4.656, 9.824], [-4.388, -4.656, 9.824], [-4.388, 1.552, 9.824], [-4.388, -1.552, 9.824], [-6.278, -6.216, 11.081], [-6.276, -3.061, 11.066], [0.017, 0.023, 11.037], [-6.272, -0.027, 11.038], [-9.626, -6.158, 11.738], [-9.494, -3.132, 11.727], [-3.244, -0.028, 11.743], [-3.304, -3.076, 11.756], [-6.448, -6.101, 13.181], [-6.409, -3.057, 13.229], [-0.016, 0.142, 13.055], [-6.462, 0.12, 13.211], [-9.481, -4.652, 12.96], [-3.132, -4.694, 12.831], [-3.339, 1.561, 12.824], [-3.276, -1.57, 12.99], [-11.415, -4.554, 13.658], [-5.14, -4.622, 13.001], [-5.212, 1.597, 12.939], [-5.194, -1.424, 13.797], [-7.588, -4.58, 12.811], [-7.574, -1.503, 13.042], [-7.649, -7.655, 12.973], [-1.32, -1.454, 12.805], [-9.828, -6.346, 14.468], [-9.229, -3.127, 14.565], [-2.83, 0.029, 14.346], [-3.507, -3.332, 14.453], [-13.697, -7.233, 14.709], [-17.191, -11.344, 14.731], [-12.387, -9.602, 15.549], [-14.553, -4.332, 14.804], [-15.839, -14.12, 15.592], [-17.796, -8.901, 15.474], [-18.421, -14.009, 15.464], [-14.987, -9.29, 15.78], [-11.085, -7.152, 15.686], [-19.55, -11.408, 15.638], [-14.083, -11.922, 15.558], [-16.081, -6.61, 15.951], [-17.21, -14.927, 17.952], [-13.977, -10.423, 17.912], [-16.199, -5.092, 17.976], [-18.196, -12.436, 17.817], [-19.3, -9.897, 17.879], [-15.062, -7.819, 17.949], [-13.578, -5.457, 17.678], [-16.621, -10.124, 17.846], [-12.474, -8.014, 17.862], [-20.873, -12.218, 17.806], [-15.579, -12.681, 17.93], [-17.673, -7.531, 17.922], [-12.319, -6.486, 20.221], [-15.477, -11.142, 20.221], [-17.583, -5.969, 20.221], [-19.689, -13.211, 20.221], [-20.742, -10.624, 20.221], [-16.53, -8.555, 20.221], [-14.951, -6.227, 20.221], [-18.109, -10.883, 20.221], [-13.898, -8.814, 20.221], [-22.321, -12.952, 20.221], [-17.056, -13.469, 20.221], [-19.162, -8.296, 20.221], [-13.682, -7.156, 22.529], [-16.84, -11.811, 22.529], [-12.629, -9.742, 22.529], [-14.734, -4.569, 22.529], [-15.787, -14.398, 22.529], [-17.893, -9.225, 22.529], [-18.419, -14.139, 22.529], [-15.261, -9.483, 22.529], [-11.049, -7.414, 22.529], [-19.472, -11.552, 22.529], [-14.208, -12.07, 22.529], [-16.314, -6.897, 22.529]]}, "work_of_adhesion_is_capped": "The calculated work to part is larger than the metal's own work of cohesion, so the work of adhesion is the latter. The work to part is the interface's, and a margin of under about 0.1 J/m² doesn't settle which would break first.", "notes_on_the_results": {"known_limit": "The work to part is the strained film's, while the metal's surface energy is the unstrained one. The contact angle, the cap on the work of adhesion and any interface energy therefore mix the two, and may be biased where the strain changes the film's area by over 5%, as it does in this cell. The size of that bias wasn't calculated. There is no Hubbard U, and no spin unless the metal is a magnet, so the oxide's metal ions at the cut face may be poorly described. ", "warnings": ["The ceramic's top, from which the height is taken, is at its highest O, and 0.36 Å above the bare face's. Of the atoms in its outer 1 Å, 6 of 6 O have risen by 0.15 to 0.77 Å and 2 of 2 Ru have risen by 0.31 to 0.33 Å.", "The ceramic itself would cleave for less than the work of adhesion, at 3.43 J/m².", "By PET-MAD's energies of known phases, these two would react, by 1.54 eV an atom. This is their contact before any new phase has grown."]}, "run_times": ["search of a film's placings with PET-MAD (120 atoms): 152 s on 16 vCPUs (AMD EPYC).", "r²SCAN+rVV10 relaxation of a slab, 5 runs (48 to 120 atoms): 44 to 2,699 s each on 16 vCPUs (Intel Xeon)."]}